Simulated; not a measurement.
{"formula": "Cs8Br3Cl4F", "space_group": "C2/m", "property": "relaxed structure and formation energy", "method": {"name": "r²SCAN+rVV10", "program": "dft"}, "notes": ["A learned potential took the relaxation's first steps, and DFT finished it. No distortion of lower symmetry was looked for, except any that an order of spins or orbitals brings, so the crystal may be unstable against one.", "The hull is built from a list of measured and predicted phases of these elements, in the same method. Most of those were relaxed by a learned potential and then loosely by DFT, which in a few left the potential's cell as it was.", "A label such as Cs1 counts that element's sites, in the structure's order.", "The formation energy is relative to bcc Cs, solid Br₂, Cl₂ molecules and F₂ molecules.", "Our list of phases has no other structure of this formula, so none was compared.", "The gap of a halide in r²SCAN+rVV10 is typically 25 to 35% too narrow, by our tests."], "caution": "Some of these results are doubtful; see the notes after them.", "structure": {"cell": {"a": 16.999, "b": 9.83, "c": 9.79, "beta": 125.2}, "sites": [["Cs", "4i", 0.2571, 0, 0.7489], ["Cs", "4i", 0.2545, 0, 0.2635], ["Cs", "8j", 0.004, 0.2727, 0.2392], ["Br", "2a", 0, 0, 0], ["Br", "4e", 0.25, 0.25, 0], ["Cl", "2c", 0, 0, 0.5], ["Cl", "2d", 0, 0.5, 0.5], ["Cl", "4f", 0.25, 0.25, 0.5], ["F", "2b", 0, 0.5, 0]], "relaxed_in": "r²SCAN+rVV10", "before_relaxation": {"source": "a calculated one from the Alexandria database", "space_group": "C2/m", "cell": {"a": 17.422, "b": 10.067, "c": 9.985, "beta": 124.96}, "sites": [["Cs", "4i", 0.247, 0, 0.7391], ["Cs", "4i", 0.2543, 0, 0.2627], ["Cs", "8j", 0.0035, 0.2754, 0.2356], ["Br", "2a", 0, 0, 0], ["Br", "4e", 0.25, 0.25, 0], ["Cl", "2c", 0, 0, 0.5], ["Cl", "2d", 0, 0.5, 0.5], ["Cl", "4f", 0.25, 0.25, 0.5], ["F", "2b", 0, 0.5, 0]]}}, "values": {"formation_energy_eV_per_atom": -2.237, "energy_above_hull_meV_per_atom": 71, "cohesive_energy_eV_per_atom": 3.29, "band_gap_eV": 4.99, "density_g_per_cm3": 3.64, "volume_Å3_per_atom": 41.77, "magnetic_order": "none", "dimensions_of_bonding": 3, "is_polar": false, "nearest_neighbours_Å": {"Cs–F": 3.21, "Cs–Cl": 3.41, "Cs–Br": 3.53}, "neighbours": {"Cs1 and Cs3": "1 F at 3.21 to 3.37 Å, 3 Cl at 3.41 to 3.73 Å and 2 Br at 3.53 to 3.54 Å [CsFCl₃Br₂ octahedron, angles 85 to 95°]", "Cs2": "3 Cl at 3.41 Å and 3 Br (2 at 3.53 and 1 at 3.54 Å) [CsCl₃Br₃ octahedron]", "Br1 and Br2": "6 Cs at 3.53 to 3.54 Å", "Cl1": "6 Cs (2 at 3.57 and 4 at 3.73 Å)", "Cl2 and Cl3": "6 Cs at 3.41 to 3.43 Å", "F": "6 Cs (4 at 3.21 and 2 at 3.37 Å)"}, "lowest_mixture_of_other_formulas": [{"formula": "CsCl", "space_group": "Pm-3m", "share_of_atoms": 0.5, "formation_energy_eV_per_atom": -2.341, "structure_is_from": "the Materials Project"}, {"formula": "CsBr", "space_group": "Pm-3m", "share_of_atoms": 0.375, "formation_energy_eV_per_atom": -2.06, "structure_is_from": "the Materials Project"}, {"formula": "CsF", "space_group": "Fm-3m", "share_of_atoms": 0.125, "formation_energy_eV_per_atom": -2.919, "structure_is_from": "the Materials Project"}], "energy_above_that_mixture_meV_per_atom": 71}, "notes_on_the_results": {"notes": ["No moments survive from a start with parallel spins.", "Whether the band gap is direct is left open, since the calculated cell is nearly 4 copies of a smaller one, whose bands it folds together."], "on_the_method": {"known_error": "On compounds with a large volume per atom in our tests, it missed measured formation enthalpies by 0.06 eV per atom and volumes by 1.7% on average. Its competing phases and elements may have used any of our builds. Put on one zero, their energies agreed within 0.13 meV per atom in nine of ten, but about one magnetic run in fifty ended in another state."}}, "run_times": {"relaxation_and_ground_state": ["The learned potential PET-MAD, first guess at the structure, which DFT may not use (16 atoms): 9 s on 4 vCPUs (AMD EPYC).", "r²SCAN+rVV10 single point (16 atoms, 16 k-points, spin-polarised): 17 s on 16 vCPUs (Intel Xeon).", "r²SCAN+rVV10 relaxation, 2 runs (16 atoms): 19 s (4×4×4 k-mesh, 2 steps) and 21 s (16 k-points, 7 steps) on 16 vCPUs (Intel Xeon).", "r²SCAN+rVV10 single point with band energies (16 atoms, 16 k-points, bands at 50 k-points): 18 s on 16 vCPUs (Intel Xeon).", "r²SCAN+rVV10 single point with band energies (16 atoms, 16 k-points, bands at 5 k-points): 18 s on 4 vCPUs (Intel Xeon).", "Together these used 22 vCPU-minutes."]}}